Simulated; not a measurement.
{"formula": "Sr2Ni2Cu", "space_group": "R-3m", "property": "one free layer's structure and bands, and the energy to peel it off the crystal", "method": {"name": "r²SCAN+rVV10", "program": "dft", "known_error": "In our tests its exfoliation energies lay within the wide scatter of measurements for three crystals and 35% under the one measurement for a fourth, and of gapless layers only graphene has been compared, whose work function it put 0.3 eV too low."}, "notes": ["Those differ slightly, which adds to the error of any difference between the runs, and can by itself fail a check.", "The layer's values leave out spin–orbit coupling.", "The layer was relaxed with about 14 Å of vacuum between its images, keeping its symmetry, and wasn't tested for distortions or unstable vibrations. Its cell is converged to about 0.3% by its stress, with any steps made between relaxations in fixed cells.", "The space group and the ground state are the bulk crystal's, as are the sizes of the errors in the later notes, though their warnings about the method hold for the layer too."], "caution": "Some of these results are doubtful; see the notes after them.", "values": {"exfoliation_energy_meV_per_Å2": 42.5, "exfoliation_energy_meV_per_atom": 124, "exfoliation_energy_from_a_better_stacking_meV_per_Å2": 49.4, "layer_band_gap_eV": 0.0, "layer_states_at_fermi_level_per_eV_per_atom": 0.39, "layer_work_function_eV": 2.98, "layer_magnetic_order": "none", "layer_thickness_between_outermost_nuclei_Å": 4.74, "layer_strain_when_freed_percent": 0.4, "layer_spacing_in_the_crystal_Å": 8.85, "shortest_contact_between_layers_Å": 4.03}, "structure": {"free_layer": {"layer_group_in_its_standard_setting": "p-3m1", "cell": {"a": 4.119, "b": 4.119, "gamma": 120.0}, "columns": ["element", "x", "y", "height_Å"], "atoms": [["Sr", 0.6667, 0.3333, -2.369], ["Sr", 0.3333, 0.6667, 2.369], ["Ni", 0.3333, 0.6667, -0.354], ["Ni", 0.6667, 0.3333, 0.354], ["Cu", 0.0, 0.0, 0.0]], "relaxed_in": "r²SCAN+rVV10"}, "bulk_crystal": {"cell": {"a": 4.102, "c": 26.555}, "sites": [["Sr", "6c", 0, 0, 0.424], ["Ni", "6c", 0, 0, 0.321], ["Cu", "3a", 0, 0, 0]], "relaxed_in": "r²SCAN+rVV10", "starting_structure": "a calculated one from the Alexandria database"}}, "ground_state": {"method": "r²SCAN+rVV10", "program": "dft", "energy_above_hull_meV_per_atom": 31, "magnetic_order": "none"}, "notes_on_the_results": {"notes": ["By an estimate from runs of rigid layers, the crystal would gain 6.9 meV/Å² by sliding its layers to another stacking.", "The shortest contact between the crystal's layers is Sr–Sr, which may be partly a chemical bond, unlike those in the van der Waals crystals of our tests."]}, "run_times": {"this_property": ["r²SCAN+rVV10 single point, 4 runs (5 atoms, 1,568 k-points): 13 to 32 s each on 4 vCPUs (AMD EPYC), summing to 1.7 min.", "r²SCAN+rVV10 single point, 6 runs (5 atoms, 1,568 k-points): 21 to 27 s each on 16 vCPUs (AMD EPYC), summing to 2.3 min.", "r²SCAN+rVV10 single point, 4 runs (5 atoms, 196 k-points, cell with vacuum): from 12 s to 1.8 min (spin-polarised) on 4 vCPUs (AMD EPYC), summing to 3.2 min.", "r²SCAN+rVV10 relaxation in a fixed cell, 3 runs (5 atoms, 196 k-points, cell with vacuum): from 20 s (3 steps) to 23 s (4 steps) on 16 vCPUs (AMD EPYC), summing to 65 s.", "r²SCAN+rVV10 single point with band energies (5 atoms, 196 k-points, bands at 115 k-points, cell with vacuum): 13 s on 16 vCPUs (AMD EPYC).", "Together these used 78 vCPU-minutes."]}}